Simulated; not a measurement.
{"formula": "Gd2YMg3Rh2Cu", "space_group": "Amm2", "property": "plasma frequency and Fermi velocity", "method": {"name": "r²SCAN", "program": "The DFT code and BoltzTraP2 26.3.1", "known_error": "In our tests on 28 metals, its plasma frequencies missed the measured ones by 13% in the median and were mostly too high, most of all in the magnets Fe and FeSn, at 1.7 and 2.6 times the measured."}, "notes": ["BoltzTraP2 interpolated the bands from 1276 irreducible k-points. The sums over the Fermi surface are at 300 K, without spin–orbit coupling. The plasma frequency is Drude's, unscreened. All electrons are taken to have one mean free path λ, which isn't calculated. Correlations that make electrons heavier are left out.", "These are the figures of the magnetic order that is given, and can change much with that order.", "The remaining notes are on the crystal's structure and ground state.", "r²SCAN can choose the wrong magnetic order in a metal."], "structure": {"cell": {"a": 3.97, "b": 12.848, "c": 7.376}, "sites": [["Gd", "4d", 0, 0.2088, 0], ["Y", "2a", 0, 0, 0.3729], ["Mg", "2b", 0.5, 0, 0.0349], ["Mg", "4e", 0.5, 0.1208, 0.6677], ["Rh", "4e", 0.5, 0.1673, 0.2899], ["Cu", "2a", 0, 0, 0.7896]], "relaxed_in": "r²SCAN", "starting_structure": "a calculated one from the Open Quantum Materials Database"}, "values": {"plasma_frequency_eV": 3.37, "rms_fermi_velocity_1e5_m_per_s": 3.84, "resistivity_times_mean_free_path_1e-16_ohm_m2": 18.4, "lowest_plasma_frequency_eV": 2.79, "highest_plasma_frequency_eV": 4.08, "resistivity_times_mean_free_path_along_best_axis_1e-16_ohm_m2": 12.2, "resistivity_times_mean_free_path_along_worst_axis_1e-16_ohm_m2": 27.9, "spin_polarisation_of_current_percent": -8}, "ground_state": {"method": "r²SCAN", "program": "dft", "energy_above_hull_meV_per_atom": 5, "magnetic_order": "ferromagnetic"}, "notes_on_the_results": {"notes": ["The plasma frequency is 4.08 eV along a, 3.12 along b and 2.79 along c, with a root mean square of 3.37.", "The resistivity times λ is 12.2 × 10⁻¹⁶ Ω m² along a, 22.0 along b and 27.9 along c, with a harmonic mean of 18.4.", "The mean plasma frequency is 2.29 eV for the majority spin and 2.48 eV for the minority spin, which add in squares. In these sums the two spins have 0.32 and 0.30 states per eV and atom, with root-mean-square velocities of 3.63 and 4.06 × 10⁵ m/s. With one relaxation time, the current's spin polarisation is 8%, in favour of the minority spin."]}, "run_times": {"this_property": ["r²SCAN single point with band energies, 9 runs (9 atoms, 512 k-points, spin-polarised): from 33 s (bands at 195 k-points) to 2.5 min (bands at 320 k-points) on 16 vCPUs, summing to 10 min.", "BoltzTraP2, band interpolation and Boltzmann transport, 4 runs (9 atoms): from 7 s (11 bands, 80 irreducible k-points) to 14 s (12 bands, 1,276 irreducible k-points) on 4 vCPUs (Intel Xeon), summing to 36 s.", "Together these used 2.8 vCPU-hours."]}}